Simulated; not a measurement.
{"formula": "C8H11Cl2NPtSe", "space_group": "P-1", "property": "Bader charges", "method": {"name": "r²SCAN+rVV10, with Bader's analysis of the density", "program": "our DFT code", "known_error": "In our tests on over 100 crystals, our DFT code's and VASP's mean charges of an element differed by 0.01 e in the median, and by about 0.3 e at most, in perchlorates, where our DFT code's match a calculation with all the electrons."}, "notes": ["Sites are numbered by element in the order of the structure's list, and are given only where an element's atoms differ by 0.05 e or more.", "A Bader charge is not an oxidation state: in a salt it's usually smaller, and in an alloy it also counts how the atoms share the space.", "Our own script averages the atoms' charges, and gives any maximum of the density on a bond between two like atoms of a non-metal or metalloid to those atoms.", "The values leave out spin–orbit coupling.", "The remaining notes are on the crystal's structure and ground state.", "In a crystal of molecules, the gap in r²SCAN+rVV10 was typically 35 to 45% narrower than by G₀W₀ in our tests.", "With spin–orbit coupling a gap in r²SCAN+rVV10 is usually too narrow, so it needn't be nearer the real one than the gap without."], "values": {"mean_charges_e": {"N": -1.05, "H": 0.14, "Pt": 0.46, "C": -0.04, "Se": 0.48, "Cl": -0.57}, "charges_of_unlike_sites_e": {"H1": 0.07, "H2": 0.07, "H3": 0.45, "H4": 0.07, "H5": 0.06, "H6": 0.09, "H7": 0.06, "H8": 0.45, "H9": 0.07, "H10": 0.1, "H11": 0.09, "C1": -0.04, "C2": -0.05, "C3": -0.03, "C4": -0.01, "C5": 0.32, "C6": -0.03, "C7": -0.27, "C8": -0.21}, "mean_basin_volumes_Å3": {"N": 10.8, "H": 5.6, "Pt": 21.2, "C": 10.6, "Se": 22.9, "Cl": 30.4}}, "structure": {"cell": {"a": 7.786, "b": 8.266, "c": 8.37, "alpha": 84.02, "beta": 87.61, "gamma": 86.13}, "sites": [["N", "2i", 0.25, 0.3233, -0.0081], ["H", "2i", 0.0403, 0.8829, 0.2095], ["H", "2i", -0.0003, 0.4053, 0.7001], ["H", "2i", 0.1239, 0.349, 0.9634], ["H", "2i", 0.1356, 0.8983, 0.6622], ["H", "2i", 0.1658, 0.1438, 0.1668], ["H", "2i", 0.216, 0.4802, 0.4836], ["H", "2i", 0.2493, 0.0678, -0.0127], ["H", "2i", 0.3238, 0.3293, 0.8873], ["H", "2i", 0.3462, 0.9705, 0.4451], ["H", "2i", 0.4621, 0.0052, 0.2106], ["H", "2i", 0.4531, 0.8542, 0.9444], ["Pt", "2i", 0.3238, 0.5003, 0.1232], ["C", "2i", 0.0549, 0.1474, 0.6958], ["C", "2i", 0.0771, 0.3106, 0.6445], ["C", "2i", 0.1529, 0.0259, 0.6243], ["C", "2i", 0.197, 0.3532, 0.5224], ["C", "2i", 0.268, 0.1553, 0.0738], ["C", "2i", 0.2729, 0.0669, 0.5011], ["C", "2i", 0.293, 0.2304, 0.4508], ["C", "2i", 0.4428, 0.1255, 0.1452], ["Se", "2i", 0.4714, 0.293, 0.2914], ["Cl", "2i", 0.1638, 0.6902, 0.9514], ["Cl", "2i", 0.4118, 0.7, 0.2714]], "relaxed_in": "r²SCAN+rVV10", "starting_structure": "a measured one from the Crystallography Open Database"}, "ground_state": {"method": "r²SCAN+rVV10", "program": "our DFT code", "energy_above_hull_meV_per_atom": 164, "magnetic_order": "none"}, "run_times": {"this_property": ["Our DFT code, r²SCAN+rVV10 single point with Bader charges (48 atoms, 90 k-points): 34 s on 16 vCPUs (AMD EPYC)."]}}